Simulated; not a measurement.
{"formula": "Cs4Au6S5", "space_group": "P31m", "property": "electronic permittivity and Born charges", "method": {"name": "HSE06 perturbation theory, with the ions held, on the structure from r²SCAN+rVV10", "program": "dft", "known_error": "In our tests of HSE06 on 19 crystals without moments, the electronic permittivity was typically 2% from the measured one, and at worst 35% too low."}, "notes": ["The indices and the reflectance, at normal incidence, hold well below the gap and above the vibrations, and the polarisability is by Clausius and Mossotti's relation. A single permittivity is a mean over directions, and the single index and the reflectance follow from the mean electronic permittivity. The principal indices are listed lowest first, and the birefringence is their spread.", "Tensors have x along a and y in the plane of a and b, and a Born tensor is that of the atom at its site's listed position, with a row for each direction of the field. An element's sites are numbered in the structure's order.", "The structure's stability wasn't tested in HSE06.", "The values leave out spin–orbit coupling.", "The remaining notes are on the crystal's structure and ground state.", "The gap in r²SCAN+rVV10 is typically 20 to 30% too narrow, by our tests.", "With spin–orbit coupling a gap in r²SCAN+rVV10 is usually too narrow, so it needn't be nearer the real one than the gap without."], "values": {"electronic_permittivity": 4.19, "refractive_index": 2.05, "principal_refractive_indices": [1.901, 2.115, 2.115], "birefringence": 0.214, "reflectance_below_the_gap": 0.118, "electronic_polarisability_Å3_per_formula_unit": 58.1, "electronic_permittivity_tensor": [[4.47, 0, 0], [0, 4.47, 0], [0, 0, 3.62]], "born_charges_e": [{"site": "Cs1", "mean": 1.44, "tensor": [[1.44, 0, 0], [0, 1.44, 0], [0, 0, 1.45]]}, {"site": "Cs2", "mean": 1.35, "tensor": [[1.1, 0, -0.03], [0, 1.59, 0], [-0.15, 0, 1.35]]}, {"site": "Au", "mean": 0.08, "tensor": [[0.89, -0.24, 0.68], [-0.01, -0.56, -0.04], [0.45, -0.15, -0.09]]}, {"site": "S1", "mean": -0.92, "tensor": [[-1.02, 0.18, 0], [-0.18, -1.02, 0], [0, 0, -0.7]]}, {"site": "S2", "mean": -1.38, "tensor": [[-1.28, 0, 0.43], [0, -1.68, 0], [0.23, 0, -1.18]]}]}, "structure": {"cell": {"a": 10.245, "c": 5.195}, "sites": [["Cs", "1a", 0, 0, 0], ["Cs", "3c", 0.3987, 0, 0.2852], ["Au", "6d", 0.1703, 0.7166, 0.7622], ["S", "2b", "1/3", "2/3", 0.9953], ["S", "3c", 0.7509, 0, 0.5215]], "relaxed_in": "r²SCAN+rVV10", "starting_structure": "a measured one from the Crystallography Open Database"}, "ground_state": {"method": "r²SCAN+rVV10", "program": "dft", "energy_above_hull_meV_per_atom": 0, "magnetic_order": "none"}, "run_times": {"this_property": ["HSE06 single point (15 atoms, 16 k-points): 32 s on 16 vCPUs (Intel Xeon).", "HSE06 DFPT permittivity and Born charges with their ground state (15 atoms, 16 k-points, further k-points of its own for the field's response): 97 s on 32 vCPUs (Intel Xeon).", "Together these used 60 vCPU-minutes."]}}